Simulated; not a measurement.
{"film": "organosilicate glass (SiCOH) with CH₂ as a quarter of its bridges", "gas": "H₂", "bond": "Si–O", "reaction": "Si–O + H₂ → Si–H + H–O", "method": "Plane-wave PAW DFT in VASP 6.6.1, at Γ, in fixed periodic cells with one molecule and no spin. The learned potential PET-MAD, with D3(BJ), proposed paths from each bond's roomiest sides, chose the bonds that DFT repeats, and chose the optimiser's steps. r²SCAN+rVV10 converged every minimum and saddle on its own forces at 400 eV, and relaxed down both sides of each saddle. Vibrations, and the energies that an outcome or a doubt quotes, are also at those settings. The other energies are single points at those structures, at 600 eV and with harder PAW datasets for most non-metals, in r²SCAN+rVV10, r²SCAN, rev-vdW-DF2 and PBE0-D3(BJ), of which the last three may prefer other structures. The top and the products were also tried as a triplet and with opposed spins, in r²SCAN+rVV10.", "cells": "The film is modelled by 5 periodic cells, with no surface, which were chosen from 12 for a low energy and a wide gap. Each was built from chosen groups, with no dangling bond, by Wooten, Winer and Weaire's bond switching on our own rough springs, at a chosen 1.75 g/cm³, so its chemistry is assumed, and a deposited film has more defects. The learned potential PET-MAD-S 1.6 then relaxed each, with or without a brief anneal, and kept whichever of 50 or more local disturbances lowered it, and r²SCAN+rVV10 relaxed it to zero stress. This record uses 3 of them, with their atoms relaxed again in VASP.", "atoms_in_a_cell": {"Si": 32, "C": 16, "O": 48, "H": 32}, "check_against_measurements": "These reactions missed our check against the literature, which is thin, and covers only H₂O and H₂ at Si–O, Ge–O, Si–Si and Si–N. With zero-point energies, r²SCAN+rVV10's lowest energies of reaction were 0.5 to 1.6 eV under four measured enthalpies, in silica, a sodium silicate and amorphous silicon, with one sign right. That mean error of 1.1 eV, or 530% of their size, misses both our first mark of 35% and the looser 0.3 eV that replaced it. Looking afterwards, we found each measured value between our lowest and typical ones, so these quickly made cells' most strained bonds are probably weaker than those that such measurements see. Only two of three measured orders were right, as H₂ came out harder to free from silicon than from its nitride. Two barriers met their mark of 25% on average, which says little: H₂'s release from silicon was 36% too high, and SiO₂'s typical barrier for H₂O matched a value that a model only extrapolates from the growth of cracks.", "known_errors": "In 14 such reactions of small molecules, all four functionals put the top too low against CCSD(T), by 0.16 to 0.23 eV on average (12 to 18%). So their agreement doesn't bound the error, and a rate may be 10³ to 10⁴ times too high at 25 °C, though tunnelling would raise the true one. Their energies of reaction were 0.03 to 0.05 eV off (4 to 8%). At 26 bonds in films, none of them a sulphide or selenide, our second DFT code agreed in r²SCAN+rVV10 to about 0.01 eV (1 to 2%). So did a 2×2×2 mesh, but for In₂O₃ and silicon's Si–Si, where it was 0.05 to 0.08 eV higher (3 to 13%). The search can miss the molecule's lowest pose near a bond, which leaves a barrier too low. The rest is by the learned potential. In a cell twice as wide, tops moved by 0.05 eV on average (3%) and products by 0.08 eV (13%), mostly down. The choice of random bonds leaves a typical value unsure by about 0.2 eV (11% of a top, and 27% of an energy of reaction), and a lowest value depends on these cells' few most strained bonds. In eight cases of silicon's compounds with no metal, a search with twice the effort moved no lowest or median top or energy of reaction by over 0.07 eV (7% of their mean size).", "definitions": "The molecule H–Y splits across one of the film's bonds M–X, to give M–Y and X–H. Here M is Si, X is O, and Y is the molecule's other H. Energies over the free gas include the strain of making room in a cell of fixed volume, which a surface would spare, and which can outweigh the bonds' own energies in a dense film or for a large molecule. The molecule reacts alone, inside the film. A second molecule, a surface, a charge or a radical can lower the barrier greatly. Other reactions, as where H goes to an atom that isn't bonded to M, weren't searched, and may be easier or end lower. These products too may lie lower once they have moved further apart. The top is the path's highest saddle, and the barrier counts from the lowest minimum found before it, which is usually the intact molecule near the bond or bound to M. Its way through the film to that minimum isn't included, and may be the slower step. The potential also proposed other forms of the molecule and of the products near the path's two ends, and the ways between those and the path weren't followed. The energy of reaction is that of the products' lowest form found. Where the film relaxed lower once the gas was taken away, energies count from that. Rates are for one bond, by harmonic transition-state theory, with no tunnelling or back reaction. Only the molecule, M, X and X's own H vibrate, none more softly than 60 cm⁻¹. A prefactor goes with the barrier as given, and so holds the zero-point term. The rate at 1 bar is the rate once there times the chance that a molecule is there, in equilibrium with an ideal gas, and free energies have each gas at 1 bar. The film needn't last at these temperatures.", "search": "The cells have 288 such bonds. The potential searched 24 at random, and 24 more whose tops or products were their cell's lowest in a quicker look at the rest. At the random ones it found a saddle at 24. Those counts aren't DFT's.", "summary_eV": {"the lowest top over the free gas": {"r²SCAN+rVV10": 2.17, "r²SCAN": 2.26, "rev-vdW-DF2": 2.1, "PBE0-D3(BJ)": 2.11}, "the barrier at the bond with the lowest top": {"r²SCAN+rVV10": 2.28, "r²SCAN": 2.3, "rev-vdW-DF2": 2.24, "PBE0-D3(BJ)": 2.27}, "the lowest energy of reaction": {"r²SCAN+rVV10": 0.81, "r²SCAN": 0.9, "rev-vdW-DF2": 0.74, "PBE0-D3(BJ)": 0.73}, "a typical top over the free gas": {"r²SCAN+rVV10": 2.8, "r²SCAN": 2.9, "rev-vdW-DF2": 2.7, "PBE0-D3(BJ)": 2.76, "note": "It's over 3 bonds."}, "a typical barrier": {"r²SCAN+rVV10": 2.87, "r²SCAN": 2.9, "rev-vdW-DF2": 2.78, "PBE0-D3(BJ)": 2.86, "note": "It's over 3 bonds."}, "a typical energy of reaction": {"r²SCAN+rVV10": 1.78, "r²SCAN": 1.88, "rev-vdW-DF2": 1.7, "PBE0-D3(BJ)": 1.69, "note": "It's over 3 bonds."}}, "methods_agree_on": {"the sign of the lowest energy of reaction": true, "the sign of a typical energy of reaction": true, "the order of the bonds' tops": false, "the order of their energies of reaction": true}, "bonds": [{"cell": 1, "atoms_M_and_X": [2, 76], "chosen_for": "being typical", "outcome": "The path has one saddle.", "over_the_free_gas_and_the_bare_film_eV": {"before the top": {"r²SCAN+rVV10": -0.09, "r²SCAN": -0.04, "rev-vdW-DF2": -0.12, "PBE0-D3(BJ)": -0.13}, "top": {"r²SCAN+rVV10": 2.67, "r²SCAN": 2.76, "rev-vdW-DF2": 2.56, "PBE0-D3(BJ)": 2.63}, "products": {"r²SCAN+rVV10": 1.88, "r²SCAN": 1.98, "rev-vdW-DF2": 1.8, "PBE0-D3(BJ)": 1.79}}, "barrier_eV": {"r²SCAN+rVV10": 2.76, "r²SCAN": 2.79, "rev-vdW-DF2": 2.68, "PBE0-D3(BJ)": 2.76}, "r²SCAN+rVV10": {"zero-point_energies_to_add_eV": {"before the top": 0.02, "top": 0.11, "products": 0.25}, "top's_imaginary_wavenumber_with_the_rest_of_the_film_held_per_cm": 999, "bare_film": {"M's_neighbours_Å": "O 1.60, O 1.62, O 1.62, O 1.63", "X's_neighbours_Å": "Si 1.62, Si 1.63", "angles_at_X_from_M_degrees": [128], "distances_Å": {"M–X": 1.63}, "Bader_charges": {"M": 3.26, "X": -1.64}, "gap_at_Γ_eV": {"r²SCAN+rVV10": 5.5, "PBE0-D3(BJ)": 7.17}}, "before the top": {"distances_Å": {"M–X": 1.63, "M–Y": 4.42, "Y–H": 0.75, "X–H": 2.92}, "Bader_charges": {"M": 3.26, "X": -1.64, "Y": -0.01, "H": 0.02}, "Y's_neighbours_Å": "H 0.75", "gap_at_Γ_eV": {"r²SCAN+rVV10": 5.53, "PBE0-D3(BJ)": 7.21}}, "top": {"distances_Å": {"M–X": 1.96, "M–Y": 1.67, "Y–H": 1.01, "X–H": 1.21}, "Bader_charges": {"M": 3.21, "X": -1.53, "Y": -0.52, "H": 0.46}, "gap_at_Γ_eV": {"r²SCAN+rVV10": 5.45, "PBE0-D3(BJ)": 7.12}}, "products": {"distances_Å": {"M–X": 2.53, "M–Y": 1.47, "Y–H": 1.82, "X–H": 0.96}, "Bader_charges": {"M": 3.13, "X": -1.48, "Y": -0.67, "H": 0.65}, "Y's_neighbours_Å": "Si 1.47", "gap_at_Γ_eV": {"r²SCAN+rVV10": 5.46, "PBE0-D3(BJ)": 7.13}}, "atoms_about_M_at_the_top_Å": "Si(M) 0.00 0.00 0.00; O -1.26 -0.36 0.94; O 0.28 -1.43 -0.73; O 1.21 0.48 0.98; H(Y) -1.03 1.22 -0.51; H(H) -0.26 1.35 -1.15; O(X) 0.83 0.96 -1.49; Si 2.12 1.83 0.92; O 1.11 2.99 0.38; Si 1.14 0.39 -2.98; O 1.78 -1.08 -2.83; O -0.29 0.31 -3.75; H 3.58 1.00 -0.89; H -0.03 3.39 -2.52; O 2.07 1.50 -3.69", "rates": {"25 °C": {"log10_prefactor_per_s": 8.9, "log10_rate_once_there_per_s": -37.7, "log10_rate_at_1_bar_per_s": -39.3, "its_range_over_the_methods": [-40.8, -37.6], "free_energy_of_reaction_eV": 2.43}, "400 °C": {"log10_prefactor_per_s": 8.9, "log10_rate_once_there_per_s": -11.8, "log10_rate_at_1_bar_per_s": -13.7, "its_range_over_the_methods": [-14.4, -12.9], "free_energy_of_reaction_eV": 2.9}, "900 °C": {"log10_prefactor_per_s": 8.7, "log10_rate_once_there_per_s": -3.1, "log10_rate_at_1_bar_per_s": -5.0, "its_range_over_the_methods": [-5.4, -4.5], "free_energy_of_reaction_eV": 3.53}}}}, {"cell": 1, "atoms_M_and_X": [27, 96], "chosen_for": "a low top", "outcome": "The path has 2 saddles. The barrier counts from another minimum of the molecule's, which lies 0.22 eV under the path's start.", "over_the_free_gas_and_the_bare_film_eV": {"before the top": {"r²SCAN+rVV10": -0.07, "r²SCAN": 0.02, "rev-vdW-DF2": -0.06, "PBE0-D3(BJ)": -0.09}, "top": {"r²SCAN+rVV10": 2.35, "r²SCAN": 2.44, "rev-vdW-DF2": 2.3, "PBE0-D3(BJ)": 2.3}, "products": {"r²SCAN+rVV10": 1.68, "r²SCAN": 1.77, "rev-vdW-DF2": 1.6, "PBE0-D3(BJ)": 1.59}}, "barrier_eV": {"r²SCAN+rVV10": 2.42, "r²SCAN": 2.43, "rev-vdW-DF2": 2.37, "PBE0-D3(BJ)": 2.39}, "r²SCAN+rVV10": {"zero-point_energies_to_add_eV": {"before the top": 0.07, "top": 0.12, "products": 0.24}, "top's_imaginary_wavenumber_with_the_rest_of_the_film_held_per_cm": 941, "each_step's_start,_saddle_and_end_over_the_path's_start,_at_the_search's_settings,_eV": [[0.0, 2.18, 1.89], [1.89, 1.9, 1.55]], "bare_film": {"M's_neighbours_Å": "O 1.62, O 1.63, O 1.63, C 1.86", "X's_neighbours_Å": "Si 1.63, Si 1.63", "angles_at_X_from_M_degrees": [127], "distances_Å": {"M–X": 1.63}, "Bader_charges": {"M": 3.15, "X": -1.63}, "gap_at_Γ_eV": {"r²SCAN+rVV10": 5.5, "PBE0-D3(BJ)": 7.17}}, "before the top": {"distances_Å": {"M–X": 1.63, "M–Y": 4.03, "Y–H": 0.75, "X–H": 3.41}, "Bader_charges": {"M": 3.15, "X": -1.63, "Y": 0.02, "H": -0.02}, "Y's_neighbours_Å": "H 0.75", "gap_at_Γ_eV": {"r²SCAN+rVV10": 5.54, "PBE0-D3(BJ)": 7.21}}, "top": {"distances_Å": {"M–X": 1.8, "M–Y": 1.73, "Y–H": 1.24, "X–H": 1.08}, "Bader_charges": {"M": 3.08, "X": -1.55, "Y": -0.62, "H": 0.59}, "gap_at_Γ_eV": {"r²SCAN+rVV10": 5.15, "PBE0-D3(BJ)": 6.77}}, "products": {"distances_Å": {"M–X": 2.93, "M–Y": 1.47, "Y–H": 2.11, "X–H": 0.97}, "Bader_charges": {"M": 3.03, "X": -1.45, "Y": -0.68, "H": 0.65}, "Y's_neighbours_Å": "Si 1.47", "gap_at_Γ_eV": {"r²SCAN+rVV10": 5.54, "PBE0-D3(BJ)": 7.23}}, "atoms_about_M_at_the_top_Å": "Si(M) 0.00 0.00 0.00; O -0.96 0.77 -1.10; O -0.97 0.26 1.36; H(Y) 1.30 0.05 -1.14; O(X) 1.32 0.99 0.72; C 0.13 -1.88 -0.08; H(H) 1.79 0.72 -0.22; H -0.54 -2.15 -0.91; H 1.14 -2.14 -0.42; Si -0.55 1.29 -2.59; Si 1.93 1.06 2.28; H 0.16 -0.99 -3.08; O 1.43 -0.30 3.03; O 0.70 2.35 -2.45; C -0.09 -0.12 -3.71; O 3.53 0.91 2.05; H 0.93 3.29 2.50; O 3.34 1.83 -2.08; C 1.46 2.61 3.18", "rates": {"25 °C": {"log10_prefactor_per_s": 10.9, "log10_rate_once_there_per_s": -29.9, "log10_rate_at_1_bar_per_s": -34.2, "its_range_over_the_methods": [-35.8, -33.3], "free_energy_of_reaction_eV": 2.22}, "400 °C": {"log10_prefactor_per_s": 10.9, "log10_rate_once_there_per_s": -7.2, "log10_rate_at_1_bar_per_s": -11.5, "its_range_over_the_methods": [-12.2, -11.1], "free_energy_of_reaction_eV": 2.67}, "900 °C": {"log10_prefactor_per_s": 10.7, "log10_rate_once_there_per_s": 0.3, "log10_rate_at_1_bar_per_s": -3.8, "its_range_over_the_methods": [-4.2, -3.6], "free_energy_of_reaction_eV": 3.28}}}}, {"cell": 2, "atoms_M_and_X": [19, 74], "chosen_for": "a low top", "outcome": "The path has one saddle.", "over_the_free_gas_and_the_bare_film_eV": {"before the top": {"r²SCAN+rVV10": -0.11, "r²SCAN": -0.04, "rev-vdW-DF2": -0.14, "PBE0-D3(BJ)": -0.15}, "top": {"r²SCAN+rVV10": 2.17, "r²SCAN": 2.26, "rev-vdW-DF2": 2.1, "PBE0-D3(BJ)": 2.11}, "products": {"r²SCAN+rVV10": 1.09, "r²SCAN": 1.18, "rev-vdW-DF2": 1.09, "PBE0-D3(BJ)": 0.96}}, "barrier_eV": {"r²SCAN+rVV10": 2.28, "r²SCAN": 2.3, "rev-vdW-DF2": 2.24, "PBE0-D3(BJ)": 2.27}, "r²SCAN+rVV10": {"zero-point_energies_to_add_eV": {"before the top": 0.04, "top": 0.11, "products": 0.24}, "top's_imaginary_wavenumber_with_the_rest_of_the_film_held_per_cm": 924, "bare_film": {"M's_neighbours_Å": "O 1.62, O 1.63, O 1.64, C 1.87", "X's_neighbours_Å": "Si 1.63, Si 1.65", "angles_at_X_from_M_degrees": [138], "distances_Å": {"M–X": 1.63}, "Bader_charges": {"M": 3.14, "X": -1.64}, "gap_at_Γ_eV": {"r²SCAN+rVV10": 5.43, "PBE0-D3(BJ)": 7.13}}, "before the top": {"distances_Å": {"M–X": 1.63, "M–Y": 4.33, "Y–H": 0.75, "X–H": 3.21}, "Bader_charges": {"M": 3.14, "X": -1.64, "Y": 0.01, "H": -0.01}, "Y's_neighbours_Å": "H 0.75", "gap_at_Γ_eV": {"r²SCAN+rVV10": 5.51, "PBE0-D3(BJ)": 7.22}}, "top": {"distances_Å": {"M–X": 1.84, "M–Y": 1.69, "Y–H": 1.18, "X–H": 1.1}, "Bader_charges": {"M": 3.07, "X": -1.53, "Y": -0.6, "H": 0.55}, "gap_at_Γ_eV": {"r²SCAN+rVV10": 5.31, "PBE0-D3(BJ)": 7.0}}, "products": {"distances_Å": {"M–X": 3.49, "M–Y": 1.47, "Y–H": 1.5, "X–H": 0.97}, "Bader_charges": {"M": 3.02, "X": -1.45, "Y": -0.67, "H": 0.61}, "Y's_neighbours_Å": "Si 1.47", "gap_at_Γ_eV": {"r²SCAN+rVV10": 5.47, "PBE0-D3(BJ)": 7.17}}, "atoms_about_M_at_the_top_Å": "Si(M) 0.00 0.00 0.00; O -0.37 -0.98 -1.28; O 1.25 0.85 -0.73; H(Y) -0.87 -1.02 1.03; O(X) 1.17 -0.68 1.25; C -1.22 1.40 0.30; H(H) 0.19 -1.10 1.54; H -0.79 2.35 -0.05; H -1.45 1.50 1.37; Si -1.58 -0.93 -2.37; H 1.82 -2.29 -0.98; H 0.90 -3.19 0.22; Si 2.57 -0.35 2.15; H 3.40 0.84 0.27; O -3.57 -0.17 0.16; O 2.12 0.84 3.16; C 3.87 0.10 0.94; O -3.08 -0.13 2.78; O 2.92 -1.64 3.08", "rates": {"25 °C": {"log10_prefactor_per_s": 9.4, "log10_rate_once_there_per_s": -29.2, "log10_rate_at_1_bar_per_s": -31.0, "its_range_over_the_methods": [-32.6, -29.9], "free_energy_of_reaction_eV": 1.63}, "400 °C": {"log10_prefactor_per_s": 9.4, "log10_rate_once_there_per_s": -7.7, "log10_rate_at_1_bar_per_s": -10.1, "its_range_over_the_methods": [-10.8, -9.6], "free_energy_of_reaction_eV": 2.09}, "900 °C": {"log10_prefactor_per_s": 9.2, "log10_rate_once_there_per_s": -0.6, "log10_rate_at_1_bar_per_s": -3.0, "its_range_over_the_methods": [-3.4, -2.7], "free_energy_of_reaction_eV": 2.71}}}}, {"cell": 3, "atoms_M_and_X": [3, 50], "chosen_for": "being typical", "outcome": "The path has one saddle. The barrier counts from another minimum of the molecule's, which lies 0.54 eV under the path's start.", "over_the_free_gas_and_the_bare_film_eV": {"before the top": {"r²SCAN+rVV10": -0.02, "r²SCAN": 0.07, "rev-vdW-DF2": 0.0, "PBE0-D3(BJ)": -0.04}, "top": {"r²SCAN+rVV10": 2.88, "r²SCAN": 2.99, "rev-vdW-DF2": 2.78, "PBE0-D3(BJ)": 2.83}, "products": {"r²SCAN+rVV10": 1.95, "r²SCAN": 2.05, "rev-vdW-DF2": 1.81, "PBE0-D3(BJ)": 1.89}}, "barrier_eV": {"r²SCAN+rVV10": 2.9, "r²SCAN": 2.92, "rev-vdW-DF2": 2.78, "PBE0-D3(BJ)": 2.87}, "r²SCAN+rVV10": {"zero-point_energies_to_add_eV": {"before the top": 0.07, "top": 0.14, "products": 0.28}, "top's_imaginary_wavenumber_with_the_rest_of_the_film_held_per_cm": 1012, "bare_film": {"M's_neighbours_Å": "O 1.62, O 1.63, O 1.63, C 1.84", "X's_neighbours_Å": "Si 1.62, Si 1.64", "angles_at_X_from_M_degrees": [138], "distances_Å": {"M–X": 1.62}, "Bader_charges": {"M": 3.15, "X": -1.64}, "gap_at_Γ_eV": {"r²SCAN+rVV10": 5.35, "PBE0-D3(BJ)": 7.01}}, "before the top": {"distances_Å": {"M–X": 1.62, "M–Y": 3.78, "Y–H": 0.74, "X–H": 5.85}, "Bader_charges": {"M": 3.15, "X": -1.64, "Y": -0.01, "H": 0.01}, "Y's_neighbours_Å": "H 0.74", "gap_at_Γ_eV": {"r²SCAN+rVV10": 5.38, "PBE0-D3(BJ)": 7.04}}, "top": {"distances_Å": {"M–X": 1.82, "M–Y": 1.66, "Y–H": 1.15, "X–H": 1.12}, "Bader_charges": {"M": 3.08, "X": -1.55, "Y": -0.6, "H": 0.54}, "gap_at_Γ_eV": {"r²SCAN+rVV10": 5.01, "PBE0-D3(BJ)": 6.62}}, "products": {"distances_Å": {"M–X": 2.43, "M–Y": 1.47, "Y–H": 1.92, "X–H": 0.98}, "Bader_charges": {"M": 3.02, "X": -1.49, "Y": -0.68, "H": 0.65}, "Y's_neighbours_Å": "Si 1.47", "gap_at_Γ_eV": {"r²SCAN+rVV10": 5.35, "PBE0-D3(BJ)": 7.01}}, "atoms_about_M_at_the_top_Å": "Si(M) 0.00 0.00 0.00; H(Y) 0.24 -0.85 -1.41; O 1.65 0.22 -0.08; O -0.13 0.25 1.66; O(X) -0.91 -1.57 0.17; H(H) -0.42 -1.60 -0.84; C -1.19 1.20 -0.76; H -1.17 2.15 -0.20; H -0.89 1.44 -1.79; Si 2.99 -0.21 -0.87; Si -2.50 -2.00 0.51; C -3.37 -0.40 0.73; O -1.39 -1.75 -3.03; O 2.90 -0.20 -2.48; O 0.57 -3.73 0.71; O 0.15 -3.44 -1.88; Si -0.06 -2.64 -3.27; Si -2.92 -1.85 -2.47; O -2.47 -3.05 1.74; O 1.25 -1.84 -3.68; C -3.06 -2.90 -0.97", "rates": {"25 °C": {"log10_prefactor_per_s": 10.6, "log10_rate_once_there_per_s": -38.4, "log10_rate_at_1_bar_per_s": -43.5, "its_range_over_the_methods": [-45.3, -41.8], "free_energy_of_reaction_eV": 2.54}, "400 °C": {"log10_prefactor_per_s": 10.6, "log10_rate_once_there_per_s": -11.1, "log10_rate_at_1_bar_per_s": -15.7, "its_range_over_the_methods": [-16.5, -14.9], "free_energy_of_reaction_eV": 3.03}, "900 °C": {"log10_prefactor_per_s": 10.5, "log10_rate_once_there_per_s": -2.0, "log10_rate_at_1_bar_per_s": -6.3, "its_range_over_the_methods": [-6.7, -5.8], "free_energy_of_reaction_eV": 3.69}}}}, {"cell": 3, "atoms_M_and_X": [18, 80], "chosen_for": "low products", "outcome": "The path has one saddle. The barrier counts from another minimum of the molecule's, which lies 0.02 eV under the path's start.", "over_the_free_gas_and_the_bare_film_eV": {"before the top": {"r²SCAN+rVV10": -0.08, "r²SCAN": 0.0, "rev-vdW-DF2": -0.07, "PBE0-D3(BJ)": -0.1}, "top": {"r²SCAN+rVV10": 2.36, "r²SCAN": 2.46, "rev-vdW-DF2": 2.24, "PBE0-D3(BJ)": 2.35}, "products": {"r²SCAN+rVV10": 0.81, "r²SCAN": 0.9, "rev-vdW-DF2": 0.74, "PBE0-D3(BJ)": 0.73}}, "barrier_eV": {"r²SCAN+rVV10": 2.45, "r²SCAN": 2.46, "rev-vdW-DF2": 2.32, "PBE0-D3(BJ)": 2.45}, "r²SCAN+rVV10": {"zero-point_energies_to_add_eV": {"before the top": 0.05, "top": 0.11, "products": 0.25}, "top's_imaginary_wavenumber_with_the_rest_of_the_film_held_per_cm": 948, "bare_film": {"M's_neighbours_Å": "O 1.61, O 1.62, O 1.62, O 1.62", "X's_neighbours_Å": "Si 1.62, Si 1.62", "angles_at_X_from_M_degrees": [162], "distances_Å": {"M–X": 1.62}, "Bader_charges": {"M": 3.28, "X": -1.64}, "gap_at_Γ_eV": {"r²SCAN+rVV10": 5.35, "PBE0-D3(BJ)": 7.01}}, "before the top": {"distances_Å": {"M–X": 1.62, "M–Y": 3.91, "Y–H": 0.74, "X–H": 2.99}, "Bader_charges": {"M": 3.28, "X": -1.64, "Y": 0.02, "H": -0.02}, "Y's_neighbours_Å": "H 0.74", "gap_at_Γ_eV": {"r²SCAN+rVV10": 5.39, "PBE0-D3(BJ)": 7.06}}, "top": {"distances_Å": {"M–X": 1.88, "M–Y": 1.68, "Y–H": 1.14, "X–H": 1.12}, "Bader_charges": {"M": 3.21, "X": -1.53, "Y": -0.58, "H": 0.54}, "gap_at_Γ_eV": {"r²SCAN+rVV10": 5.4, "PBE0-D3(BJ)": 7.06}}, "products": {"distances_Å": {"M–X": 2.91, "M–Y": 1.46, "Y–H": 3.11, "X–H": 0.97}, "Bader_charges": {"M": 3.13, "X": -1.49, "Y": -0.65, "H": 0.67}, "Y's_neighbours_Å": "Si 1.46", "gap_at_Γ_eV": {"r²SCAN+rVV10": 5.4, "PBE0-D3(BJ)": 7.06}}, "atoms_about_M_at_the_top_Å": "Si(M) 0.00 0.00 0.00; O 0.37 1.51 0.49; O 0.53 -0.48 -1.48; O -1.60 0.17 -0.39; H(Y) 1.42 -0.62 0.66; H(H) 0.66 -1.08 1.39; O(X) -0.45 -1.07 1.48; Si -1.38 -2.35 2.04; O -1.44 -3.42 0.86; O -2.87 -1.86 2.44; O -0.66 -2.93 3.34", "rates": {"25 °C": {"log10_prefactor_per_s": 10.4, "log10_rate_once_there_per_s": -31.0, "log10_rate_at_1_bar_per_s": -34.3, "its_range_over_the_methods": [-35.9, -32.2], "free_energy_of_reaction_eV": 1.37}, "400 °C": {"log10_prefactor_per_s": 10.2, "log10_rate_once_there_per_s": -8.1, "log10_rate_at_1_bar_per_s": -11.6, "its_range_over_the_methods": [-12.3, -10.7], "free_energy_of_reaction_eV": 1.85}, "900 °C": {"log10_prefactor_per_s": 10.1, "log10_rate_once_there_per_s": -0.4, "log10_rate_at_1_bar_per_s": -3.8, "its_range_over_the_methods": [-4.3, -3.3], "free_energy_of_reaction_eV": 2.49}}}}, {"cell": 3, "atoms_M_and_X": [19, 49], "chosen_for": "being typical", "outcome": "The path has one saddle.", "over_the_free_gas_and_the_bare_film_eV": {"before the top": {"r²SCAN+rVV10": -0.1, "r²SCAN": -0.03, "rev-vdW-DF2": -0.12, "PBE0-D3(BJ)": -0.12}, "top": {"r²SCAN+rVV10": 2.86, "r²SCAN": 2.95, "rev-vdW-DF2": 2.77, "PBE0-D3(BJ)": 2.81}, "products": {"r²SCAN+rVV10": 1.5, "r²SCAN": 1.6, "rev-vdW-DF2": 1.49, "PBE0-D3(BJ)": 1.41}}, "barrier_eV": {"r²SCAN+rVV10": 2.96, "r²SCAN": 2.99, "rev-vdW-DF2": 2.88, "PBE0-D3(BJ)": 2.93}, "r²SCAN+rVV10": {"zero-point_energies_to_add_eV": {"before the top": 0.02, "top": 0.13, "products": 0.26}, "top's_imaginary_wavenumber_with_the_rest_of_the_film_held_per_cm": 607, "bare_film": {"M's_neighbours_Å": "O 1.60, O 1.61, O 1.61, O 1.63", "X's_neighbours_Å": "Si 1.62, Si 1.63", "angles_at_X_from_M_degrees": [144], "distances_Å": {"M–X": 1.63}, "Bader_charges": {"M": 3.28, "X": -1.64}, "gap_at_Γ_eV": {"r²SCAN+rVV10": 5.35, "PBE0-D3(BJ)": 7.01}}, "before the top": {"distances_Å": {"M–X": 1.62, "M–Y": 3.99, "Y–H": 0.75, "X–H": 2.97}, "Bader_charges": {"M": 3.28, "X": -1.64, "Y": -0.02, "H": 0.02}, "Y's_neighbours_Å": "H 0.75", "gap_at_Γ_eV": {"r²SCAN+rVV10": 5.4, "PBE0-D3(BJ)": 7.1}}, "top": {"distances_Å": {"M–X": 1.84, "M–Y": 1.68, "Y–H": 1.28, "X–H": 1.05}, "Bader_charges": {"M": 3.22, "X": -1.54, "Y": -0.64, "H": 0.6}, "gap_at_Γ_eV": {"r²SCAN+rVV10": 5.16, "PBE0-D3(BJ)": 6.82}}, "products": {"distances_Å": {"M–X": 3.15, "M–Y": 1.45, "Y–H": 2.28, "X–H": 0.97}, "Bader_charges": {"M": 3.13, "X": -1.47, "Y": -0.67, "H": 0.65}, "Y's_neighbours_Å": "Si 1.45", "gap_at_Γ_eV": {"r²SCAN+rVV10": 5.38, "PBE0-D3(BJ)": 7.04}}, "atoms_about_M_at_the_top_Å": "Si(M) 0.00 0.00 0.00; O 1.33 0.59 -0.69; O -0.65 0.80 1.25; O -1.06 0.40 -1.22; H(Y) 0.98 -0.87 1.06; O(X) -0.50 -1.77 -0.10; H(H) 0.30 -1.84 0.59; H -1.24 -0.88 2.55; Si -1.24 -2.95 -1.02; O -0.76 -2.74 -2.53; O -2.81 -2.77 -0.81; O -0.69 -4.35 -0.42; H -1.23 -3.88 1.77", "rates": {"25 °C": {"log10_prefactor_per_s": 8.7, "log10_rate_once_there_per_s": -41.4, "log10_rate_at_1_bar_per_s": -42.9, "its_range_over_the_methods": [-44.5, -41.3], "free_energy_of_reaction_eV": 2.06}, "400 °C": {"log10_prefactor_per_s": 8.8, "log10_rate_once_there_per_s": -13.4, "log10_rate_at_1_bar_per_s": -15.3, "its_range_over_the_methods": [-16.0, -14.6], "free_energy_of_reaction_eV": 2.53}, "900 °C": {"log10_prefactor_per_s": 8.7, "log10_rate_once_there_per_s": -4.0, "log10_rate_at_1_bar_per_s": -6.0, "its_range_over_the_methods": [-6.4, -5.6], "free_energy_of_reaction_eV": 3.16}}}}], "run_times": ["r²SCAN+rVV10 relaxation of the film alone, in VASP, 3 runs (128 atoms): 240 to 320 s each on 16 vCPUs (AMD EPYC, Intel Xeon).", "a search for the reaction's paths with the learned potential PET-MAD and D3(BJ), 3 runs (130 atoms): 3,238 to 4,839 s each on 8 vCPUs (AMD EPYC).", "r²SCAN+rVV10 search for the saddle and its two sides, in VASP, with the learned potential PET-MAD choosing the steps, 6 runs (130 atoms): 1,772 to 3,533 s each on 16 vCPUs (AMD EPYC, Intel Xeon).", "r²SCAN+rVV10 relaxation of the products, in VASP, with the learned potential PET-MAD choosing the steps, 6 runs (130 atoms): 217 to 592 s each on 16 vCPUs (AMD EPYC, Intel Xeon).", "single points in r²SCAN+rVV10, then rev-vdW-DF2, then r²SCAN, then PBE0-D3(BJ), in VASP, 22 runs (2 to 130 atoms): 162 to 2,111 s each on 16 vCPUs (AMD EPYC, Intel Xeon).", "r²SCAN+rVV10 vibrations of the reacting atoms, by finite differences, in VASP, 24 runs (128 to 130 atoms): 490 to 1,803 s each on 16 vCPUs (AMD EPYC, Intel Xeon).", "r²SCAN+rVV10 single points with no spin, opposed spins and as a triplet, in VASP, 12 runs (130 atoms): 574 to 1,979 s each on 16 vCPUs (AMD EPYC, Intel Xeon).", "r²SCAN+rVV10 relaxation of the film once the gas is taken out, in VASP, with the learned potential PET-MAD choosing the steps, 6 runs (128 atoms): 165 to 449 s each on 16 vCPUs (AMD EPYC, Intel Xeon).", "r²SCAN+rVV10 relaxation and vibrations of the free gas, in VASP (2 atoms): 198 s on 16 vCPUs (AMD EPYC)."]}